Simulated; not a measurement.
{"formula": "InGa3P4", "space_group": "P-43m", "property": "point defect", "of": {"defect": "interstitial Ga"}, "method": {"name": "HSE06 supercell at one k-point, with the atoms held where r²SCAN left them after a search in PBEsol, and corrected for its size", "program": "VASP 6.6.1, with our DFT code for the band gap and the permittivities, and pydefect 0.10.1 for the correction", "known_error": "This sort of defect wasn't checked systematically, but donors' levels deeper than 0.1 eV were 0.3 eV from measured ones on average, and anion vacancies' 0.5 eV."}, "notes": ["Charges from +3 to +1 were calculated, in a supercell of 48 atoms whose images lie 9.6 Å apart. There, at one mean-value k-point, away from Γ, VASP relaxed six defect structures with PBEsol, and then, with r²SCAN, the best at each charge that the defect held. A relaxation stops, often at its first step in the second functional, once it is predicted to gain under 4 meV more in the first or 8 meV in the second, and that gain is counted. One that runs out of steps may have up to 50 meV left. The size correction (after Kumagai and Oba) uses a static permittivity of 11.9.", "Each charge's spin was chosen in PBEsol, at a k-point that splits degenerate levels, so a higher one may be the true one. Only its likeliest places were calculated, so a lower one may have been missed. Only the nearest neighbours are listed, so longer bonds may be left out.", "The remaining notes are on the crystal's structure and ground state.", "The gap in r²SCAN is typically 20 to 30% too narrow, by our tests."], "caution": "Some of these results are doubtful; see the notes after them.", "values": {"host_band_gap_eV": 2.04, "stable_charges": [3, 2, 1, 0], "further_charges_may_be_stable": true, "transition_levels": [{"charges": "+3/+2", "above_valence_band_eV": 0.47, "below_conduction_band_eV": 1.58}, {"charges": "+2/+1", "above_valence_band_eV": 0.51, "below_conduction_band_eV": 1.53}, {"charges": "+1/0", "above_valence_band_eV": 2.03, "below_conduction_band_eV": 0.02, "kind": "shallow donor"}]}, "structure": {"cell": {"a": 5.566}, "sites": [["In", "1a", 0, 0, 0], ["Ga", "3c", 0, 0.5, 0.5], ["P", "4e", 0.2602, 0.2602, 0.2602]], "relaxed_in": "r²SCAN", "starting_structure": "an ordered model of a disordered alloy, made by putting other elements into a structure from the Materials Project or the Crystallography Open Database and relaxing it with the learned potential PET-OMat"}, "ground_state": {"method": "r²SCAN", "program": "our DFT code", "energy_above_hull_meV_per_atom": 25, "magnetic_order": "none"}, "repeats": [{"of": "the study of a defect in HSE06", "report": ["Our DFT code repeated one HSE06 run for each charge that counts, on the structure that was picked from VASP's runs, with its own PAW files. Counting from the valence-band top, it has (+3/+2) at 0.46 eV (0.47 eV); (+2/+1) at 0.50 eV (0.51 eV); (+1/0) shallow, about 0.017 eV from the conduction-band bottom by a hydrogen-like model (shallow, about 0.017 eV from the conduction-band bottom by a hydrogen-like model). VASP's values are in brackets. Any hydrogen-like estimate comes from our DFT code's own mass. The gap, the step from the supercell's k-point to the true valence-band top and the permittivity weren't repeated. Our DFT code's orbitals weren't examined, so VASP's runs decide which states count. A shallow level is a hydrogen-like estimate, and the search for a deeper state wasn't repeated.", "VASP finds no acceptor level, and the states that our DFT code repeated give none."], "run_times": {"this_calculation": ["Our DFT code, HSE06 single point, 4 runs (1 k-point): from 32 s (49 atoms, charged cell) to 68 s (49 atoms, spin-polarised, charged cell) on 16 vCPUs (AMD EPYC), summing to 2.9 min.", "pydefect, finite-size charge corrections, 3 runs: 2 s each on 4 vCPUs (Intel Xeon), summing to 6 s.", "Our DFT code, r²SCAN single point with band energies (8 atoms, 108 k-points, bands at 26 k-points): 8 s on 4 vCPUs (AMD EPYC).", "Together these used 48 vCPU-minutes."]}}], "notes_on_the_results": {"notes": ["VASP then ran HSE06 on three of the defect's structures and on the perfect cell, with the atoms held. Those are the states that were stable in r²SCAN or might become so, and the hybrid hasn't tested any other charge. The valence-band top is the perfect cell's highest level, moved by r²SCAN's step from its k-point to the true top, and the gap of 2.0 eV is HSE06's by our DFT code.", "As the Fermi level rises through the gap, the defect's charge goes from +3 to +2, then +1, then 0. (+3/+2) lies 0.47 eV above the valence-band top and 1.58 eV below the conduction-band bottom. (+2/+1) lies 0.51 eV above the valence-band top and 1.53 eV below the conduction-band bottom. (+1/0) is shallow: no supercell had that charge, and a hydrogen-like model with a calculated band mass of 0.18 free-electron masses binds it by roughly 0.017 eV. No negative state was found to be stable in the gap.", "Counting from the valence-band top, the study from r²SCAN's energies, in the same gap, has (+3/+2) at 0.41 eV; (+2/+1) at 0.44 eV; (+1/0) shallow, about 0.017 eV from the conduction-band bottom by a hydrogen-like model.", "At a charge of +3, it has 4 P at 2.34 Å. At a charge of +2, with one unpaired electron and 36% of the atoms' spin on one Ga, it has 4 P at 2.46 Å, 4 Ga at 2.90 Å and 2 In at 2.96 Å. At a charge of +1, it has 4 P at 2.51 Å, 4 Ga at 2.86 to 2.90 Å and 2 In at 2.93 Å.", "No run was made at a charge of 0, so a deeper state there isn't ruled out. No run was made at a negative charge, since the search stops where PBEsol shows no level of the defect's own for more electrons, so such a state isn't ruled out.", "A shallow level's depth isn't the hybrid's own, since the model takes its mass and permittivity from the study in r²SCAN. The charge +2 is stable by only 0.02 eV, which is within this method's error, so it may not be stable at all."]}, "run_times": {"this_property": ["Our DFT code, r²SCAN single point (8 atoms, 54 k-points): 6 s on 4 vCPUs (AMD EPYC).", "Our DFT code, HSE06 single point with band energies (8 atoms, 54 k-points, bands at 1 k-point): 13 s on 16 vCPUs (AMD EPYC).", "Our DFT code, r²SCAN single point with band energies (8 atoms, 108 k-points, bands at 4 k-points): 6 s on 4 vCPUs (AMD EPYC).", "Our DFT code, r²SCAN DFPT Γ-point phonons, permittivity and Born charges with their ground state (8 atoms, 5×5×5 k-mesh, 7×7×7 k-mesh for the density and further k-points of its own for the field's response): 20 s on 16 vCPUs (AMD EPYC).", "pydefect, finite-size charge corrections, 12 runs: 2 to 3 s each on 4 vCPUs, summing to 26 s.", "Its runs, timed or not, include those on the perfect crystal, and the semilocal search for the defect's structures."]}}